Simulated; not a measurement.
{"formula": "Au2GaSn", "space_group": "Pmmn", "property": "Bader charges", "method": {"name": "r²SCAN, with Bader's analysis of the density", "program": "our DFT code", "known_error": "In our tests on over 100 crystals, our DFT code's and VASP's mean charges of an element differed by 0.01 e in the median, and by about 0.3 e at most, in perchlorates, where our DFT code's match a calculation with all the electrons."}, "notes": ["A Bader charge is not an oxidation state: in a salt it's usually smaller, and in an alloy it also counts how the atoms share the space.", "Our own script averages the atoms' charges, and gives any maximum of the density on a bond between two like atoms of a non-metal or metalloid to those atoms.", "Electrons between the atoms, as in an electride, count as an atom's unless the density has a maximum there.", "The values leave out spin–orbit coupling."], "values": {"mean_charges_e": {"Au": -0.68, "Ga": 0.67, "Sn": 0.69}, "mean_basin_volumes_Å3": {"Au": 23.2, "Ga": 15.1, "Sn": 21.6}}, "structure": {"origin_choice": 2, "cell": {"a": 4.12, "b": 5.641, "c": 7.146}, "sites": [["Au", "4e", 0.25, 0.5038, 0.2289], ["Ga", "2a", 0.25, 0.25, 0.9169], ["Sn", "2b", 0.25, 0.75, 0.5845]], "relaxed_in": "r²SCAN", "starting_structure": "a calculated one from the Alexandria database"}, "ground_state": {"method": "r²SCAN", "program": "our DFT code", "energy_above_hull_meV_per_atom": 23, "magnetic_order": "none"}, "run_times": {"this_property": ["Our DFT code, r²SCAN single point with Bader charges (8 atoms, 540 k-points): 30 s on 4 vCPUs (AMD EPYC)."]}}